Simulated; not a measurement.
{"formula": "Zr2Al3Si2", "space_group": "C2/m", "property": "electric field gradients and quadrupole couplings", "method": {"name": "r²SCAN", "program": "dft", "known_error": "In our tests on 74 crystals, 83 quadrupole couplings of various elements lay typically 10% from the measured ones, and within 25% four times in five, though small ones can be far off."}, "notes": ["The gradients are for atoms at rest. Vzz is the tensor's principal value of largest size. A coupling is the size of eQVzz/h, for the isotope's tabulated quadrupole moment Q (Stone, IAEA, INDC(NDS)-0833, 2021). A site's number counts its element's sites in the structure's order."], "caution": "Some of these results are doubtful; see the notes after them.", "values": {"sites": {"Zr": {"Vzz_1e21_V_per_m2": -4.9, "asymmetry": 0.19, "isotope": "91Zr", "quadrupole_coupling_size_MHz": 20.9, "highest_NQR_line_MHz": 6.21}, "Al1": {"Vzz_1e21_V_per_m2": 2.09, "asymmetry": 0.41, "Vzz_axis": "at 46° to its shortest bond (to Si)", "isotope": "27Al", "quadrupole_coupling_size_MHz": 7.41, "highest_NQR_line_MHz": 2.15}, "Al2": {"Vzz_1e21_V_per_m2": 0.78, "asymmetry": 0.56, "Vzz_axis": "at 50° to its shortest bond (to Si)", "isotope": "27Al", "quadrupole_coupling_size_MHz": 2.76, "highest_NQR_line_MHz": 0.786}, "Si": {"Vzz_1e21_V_per_m2": 0.86, "asymmetry": 0.84}}}, "structure": {"cell": {"a": 9.614, "b": 3.885, "c": 6.328, "beta": 98.56}, "sites": [["Zr", "4i", 0.3816, 0, 0.6798], ["Al", "2a", 0, 0, 0], ["Al", "4i", 0.3041, 0, 0.1343], ["Si", "4i", 0.0972, 0, 0.6355]], "relaxed_in": "r²SCAN", "starting_structure": "a calculated one from the Alexandria database"}, "ground_state": {"method": "r²SCAN", "program": "dft", "energy_above_hull_meV_per_atom": 43, "magnetic_order": "none"}, "notes_on_the_results": {"notes": ["By Löwdin's projections, Al1's p orbital along the axis of Vzz holds 0.60 electrons, and the two across it 0.75 each on average; Al2's p orbital along the axis of Vzz holds 0.71 electrons, and the two across it 0.76 each on average. These counts move charge from anions to cations, so they compare only between sites with like neighbours, and to about 0.03 electron. In our tests an imbalance of under 0.2 electron followed the gradient poorly.", "At Zr and Si, a coarser mesh of k-points may change the gradient by up to a quarter, or by 0.04 × 10²¹ V/m² where it is small.", "Where the asymmetry is near 1, Vzz's sign and axis say little."]}, "run_times": {"this_property": ["r²SCAN single point with electric field gradients, 2 runs (7 atoms): 9 s (1,600 k-points) and 19 s (3,750 k-points) on 16 vCPUs (AMD EPYC).", "r²SCAN single point (7 atoms, 784 k-points): 8 s on 16 vCPUs (AMD EPYC).", "Together these used 9.6 vCPU-minutes."]}}